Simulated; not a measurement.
{"formula": "CsCu4Se3", "space_group": "P4/mmm", "property": "Bader charges", "method": {"name": "r²SCAN, with Bader's analysis of the density", "program": "our DFT code", "known_error": "In our tests on over 100 crystals, our DFT code's and VASP's mean charges of an element differed by 0.01 e in the median, and by about 0.3 e at most, in perchlorates, where our DFT code's match a calculation with all the electrons."}, "notes": ["Sites are numbered by element in the order of the structure's list, and are given only where an element's atoms differ by 0.05 e or more.", "A Bader charge is not an oxidation state: in a salt it's usually smaller, and in an alloy it also counts how the atoms share the space.", "Our own script averages the atoms' charges, and gives any maximum of the density on a bond between two like atoms of a non-metal or metalloid to those atoms.", "Electrons between the atoms, as in an electride, count as an atom's unless the density has a maximum there."], "structure": {"cell": {"a": 4.067, "c": 10.21}, "sites": [["Cs", "1a", 0, 0, 0], ["Cu", "4i", 0, 0.5, 0.3505], ["Se", "1b", 0, 0, 0.5], ["Se", "2h", 0.5, 0.5, 0.2229]], "relaxed_in": "r²SCAN", "starting_structure": "a calculated one from the Materials Project"}, "values": {"mean_charges_e": {"Cs": 0.78, "Cu": 0.42, "Se": -0.82}, "charges_of_unlike_sites_e": {"Se1": -0.75, "Se2": -0.86}, "mean_basin_volumes_Å3": {"Cs": 34.4, "Cu": 13.8, "Se": 26.5}}, "ground_state": {"method": "r²SCAN", "program": "our DFT code", "energy_above_hull_meV_per_atom": 20, "magnetic_order": "none"}, "run_times": {"this_property": ["Our DFT code, r²SCAN single point with Bader charges (8 atoms, 576 k-points): 24 s on 4 vCPUs (AMD EPYC)."]}}